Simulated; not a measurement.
{"formula": "ScAl7N8", "space_group": "Cm", "property": "a dopant's or impurity's charge states, levels and formation energy", "of": {"defect": "Be on Sc's site"}, "series": ["Guests on Sc's site in ScAl7N8 (Cm)", "Be on Sc's site in different crystals"], "results": {"r²SCAN": {"method": {"name": "r²SCAN supercell at one k-point, searched from several starting structures in PBEsol, corrected for its size, and set against HSE06's band edges, with the energies of the states that are stable or nearly so from a larger supercell of 128 atoms", "program": "VASP 6.6.1 for the supercells and the alignment of the band edges, and our DFT code for the host's permittivities, gap in HSE06 and competing phases, with our own scripts for the search, the relaxations and the size correction", "known_error": "As it's run here, 23 levels of single acceptors were 0.20 eV from measured ones on average, or 48% of their mean depth, and mostly too deep. It gave no value for 1 more, which may be the harder ones. The tests of the method as it's run here weren't blind: the calculation, and our rules for which values count, were refined after results on those cases had been seen, though nothing was fitted to them. With earlier builds and no larger supercell, a blind test missed our pass mark on 15 acceptors, whose depths were 0.20 eV from measured ones on average (75% of the mean depth), and mostly too large. Localised holes have come out as much as 0.8 eV too deep, which for Zn in Ga₂O₃ was 108% of the measured depth. Formation energies were checked only for 8 interstitial 3d metals in Si, and were 0.43 eV (16%) from measured ones on average, and mostly too low.", "formation_energies": "They are VASP's, all raised by 0.12 eV, which is our DFT code's difference from it on single points at a charge of −1, each with its own elements. That is because VASP's PAW files here are lighter."}, "values": {"host_band_gap_in_HSE06_eV": 5.35, "stable_charges": [0, -1], "further_charges_may_be_stable": true, "transition_levels": [{"charges": "0/-1", "rests_on": "the carrier's orbital in the distorted cell without it, which avoids self-interaction", "above_valence_band_eV": 1.52, "below_conduction_band_eV": 3.82, "kind": "hole localised at the defect"}], "formation_energy_with_fermi_level_at_valence_band_top_eV": {"+1": 1.24, "0": 0.9, "-1": 2.43}, "formation_energy_with_fermi_level_in_mid_gap_eV": -0.25, "growth_for_these_energies": {"favours_the_defect": "most", "chemical_potentials_from_elements_at_0_K_eV": {"Be": -1.33, "Sc": -3.33}, "in_equilibrium_with": ["the phases into which the crystal would decompose, in its place", "N₂ gas at 1000 K and 1 bar", "solid Be₃N₂ from the Materials Project", "solid ScN from the Materials Project"]}, "unpaired_electrons": {"0": 1, "-1": 0}, "capture_of_a_carrier": {"charge_before": 0, "captures": "electron", "zero_phonon_line_eV": 3.82, "relaxation_energy_eV": 1.05, "mean_phonon_energy_meV": 64, "huang_rhys_factor": 16.4, "classical_barrier_to_nonradiative_capture_eV": 1.83, "emission_peak_if_radiative_eV": 2.77, "emission_width_at_300_K_eV": 0.66}}, "bader_charges": {"method": "Bader's partition of r²SCAN's density in our DFT code, on VASP's structures and spins, in units of e. They are usually much smaller than formal charges.", "by_the_cell's_charge": {"−1": {"guest": 1.73, "atom_that_it_replaces": 1.87, "nearest_neighbours": [{"element": "N", "count": 4, "mean_charge": -2.49, "in_the_perfect_crystal": -2.34}]}}}, "second_code": {"method": "Our DFT code repeated the stable states in r²SCAN as single points on VASP's structures and spins, with its own PAW files and its own energies of the elements. It then searched each for a lower electronic state, with the spin free and the atoms held. The structures, the band edges, any change in a larger supercell and any hydrogen-like estimate are taken from the first calculation, so those aren't checked. For a localised carrier only the closed shell at its structure was repeated, since its energy is taken from that.", "levels_above_valence_band": {"(0/−1)": {"VASP_eV": 1.52, "dft_eV": 1.51, "difference_as_percent_of_the_gap": -0.3}}, "formation_energy_from_the_elements_in_mid_gap": {"VASP_eV": 1.63, "dft_eV": 1.75, "difference_as_percent": 7.3}, "search_by_charge": {"−1": "It found no state more than 0.05 eV lower."}}}, "HSE06": {"method": {"name": "HSE06 supercell at one k-point, with the atoms relaxed from where r²SCAN left them after a search in PBEsol, and from its own state with a further hole, and corrected for its size, with r²SCAN's changes of energy in a larger supercell of 128 atoms", "program": "Our DFT code, after the semilocal runs in VASP 6.6.1, with our own scripts for the search, the relaxations and the size correction", "known_error": "As it's run here, 22 levels of single acceptors were 0.12 eV from measured ones on average, or 29% of their mean depth. It gave no value for 2 more, which may be the harder ones. The tests of the method as it's run here weren't blind: the calculation, and our rules for which values count, were refined after results on those cases had been seen, though nothing was fitted to them. It usually binds a localised hole less deeply than the study in r²SCAN does."}, "values": {"host_band_gap_eV": 5.35, "stable_charges": [0, -1], "further_charges_may_be_stable": true, "transition_levels": [{"charges": "0/-1", "above_valence_band_eV": 1.25, "below_conduction_band_eV": 4.09}], "capture_of_a_carrier": {"charge_before": 0, "captures": "electron", "zero_phonon_line_eV": 4.09, "relaxation_energy_eV": 1.24, "mean_phonon_energy_meV": 65, "huang_rhys_factor": 19.2, "classical_barrier_to_nonradiative_capture_eV": 1.65, "emission_peak_if_radiative_eV": 2.86, "emission_width_at_300_K_eV": 0.72}}}, "DD-RSH-CAM": {"method": {"name": "DD-RSH-CAM supercell at one k-point, with the atoms relaxed from where r²SCAN left them after a search in PBEsol, and from its own state with a further hole, and corrected for its size, with r²SCAN's changes of energy in a larger supercell of 128 atoms", "program": "Our DFT code, after the semilocal runs in VASP 6.6.1, with our own scripts for the search, the relaxations and the size correction", "known_error": "As it's run here, 20 levels of single acceptors were 0.53 eV from measured ones on average, or 122% of their mean depth, and mostly too deep. We count that as a miss. It gave no value for 4 more, which may be the harder ones. The tests of the method as it's run here weren't blind: the calculation, and our rules for which values count, were refined after results on those cases had been seen, though nothing was fitted to them. Localised holes have come out over 1 eV too deep, which for Li in MgO is over 150% of the measured depth."}, "values": {"host_band_gap_eV": 6.0, "stable_charges": [0, -1], "further_charges_may_be_stable": true, "transition_levels": [{"charges": "0/-1", "above_valence_band_eV": 1.93, "below_conduction_band_eV": 4.07}], "capture_of_a_carrier": {"charge_before": 0, "captures": "electron", "zero_phonon_line_eV": 4.07, "relaxation_energy_eV": 1.25, "mean_phonon_energy_meV": 65, "huang_rhys_factor": 19.1, "classical_barrier_to_nonradiative_capture_eV": 1.6, "emission_peak_if_radiative_eV": 2.82, "emission_width_at_300_K_eV": 0.73}}}}, "agreement": "The functionals r²SCAN, HSE06 and DD-RSH-CAM agree that this defect can turn negative (an acceptor level), and that it is stable at a charge of 0 and −1. A level counts here however deep it is, and needn't dope the crystal. Further charges may be stable in each. The one level that can be compared is (0/−1): r²SCAN, HSE06 and DD-RSH-CAM put it 28%, 23% and 32% of the way up their gaps, and differ by 9% of the gap. These results aren't independent: the hybrids start from r²SCAN's structures and spins, from each other's, or from their own with a further hole, and try no other charge, and r²SCAN takes HSE06's band edges. At a charge of +1 their spins differ, with a net moment of 0 μB in r²SCAN, 0 μB in HSE06 and 2 μB in DD-RSH-CAM.", "formation_energy_from_the_elements_in_mid_gap": {"about": "The guest comes from its element at 0 K, and any atom that it replaces returns to its own, so no compound limits their chemical potentials. The Fermi level is in the middle of HSE06's gap, and each method has its own lowest charge there. The elements have r²SCAN's structures and magnetic orders in each method, but for weak moments and moves worth under 0.05 eV, and any change that r²SCAN found in a larger supercell is added in each, unless the notes on HSE06 say otherwise. Unless it's noted otherwise, the r²SCAN and rev-vdW-DF2 values are VASP's, shifted by our DFT code's difference from it on single points in r²SCAN. The HSE06 value comes from the same code and supercells as its levels, with no dispersion forces. The rev-vdW-DF2 value comes from single points in VASP on r²SCAN's structures and spins, at each charge within 0.5 eV of the lowest in r²SCAN. HSE06's and rev-vdW-DF2's formation energies haven't been checked against measurements. HSE06's value rests on elemental Sc, and a hybrid is poorly suited to a metal with partly filled d bands.", "r²SCAN": {"program": "VASP, shifted towards our DFT code", "charge": -1, "energy_eV": 1.75}, "HSE06": {"program": "our DFT code", "charge": -1, "energy_eV": 1.82, "by_charge_with_fermi_level_at_valence_band_top_eV": {"0": 3.24, "−1": 4.49}}, "rev-vdW-DF2": {"program": "VASP, shifted towards our DFT code", "charge": -1, "energy_eV": 1.38}, "agreement": {"on_the_sign": "they agree", "spread_eV": 0.44, "spread_as_percent_of_the_mean_size": 27}}, "explaining_quantities": {"about": "These are for the first supercell, and the charges that came out stable, except those whose energy is only an estimate. Each functional relaxes from the last one's structure, and stops once it's predicted to gain under 8 meV more (16 in r²SCAN, after its first step), so distances may be a few hundredths of an Å off its own minimum, or still the last one's. One k-point can split bonds that should be equal, by as much as 6% for a soft centre in a narrow gap, and so a splitting of that size doesn't show a real distortion. A guest's move off its site may be false too. Orbitals are Kohn–Sham ones at the supercell's one k-point, which misses the band edges, and count from that functional's own valence-band top with no correction for the cell's charge, so they aren't transition levels. The nearest atoms needn't all be bonded.", "host_band_edges_on_r²SCAN's_structure_with_the_mean_potentials_aligned": {"r²SCAN": {"valence_band_top_eV": 0.0, "conduction_band_bottom_eV": 4.67}, "HSE06": {"valence_band_top_eV": -0.62, "conduction_band_bottom_eV": 4.72}}, "host_static_permittivity_in_r²SCAN_principal_values": [8.4, 8.5, 10.1], "r²SCAN": {"moments_and_shares": "within VASP's atomic spheres", "nearest_atoms_of_the_replaced_atom_Å": {"N": [2.03, 2.03, 2.04, 2.07]}, "by_charge": {"0": {"nearest_atoms_Å": {"N": [1.72, 1.72, 1.72, 2.46]}, "guest_off_its_site_Å": 0.32, "largest_move_of_a_host_atom_Å": 0.25, "percent_of_the_trapped_carrier_on_the_guest": 2}, "-1": {"no_atom_moved_in_this_functional": true, "nearest_atoms_Å": {"N": [1.82, 1.82, 1.83, 1.84]}, "guest_off_its_site_Å": 0.07, "largest_move_of_a_host_atom_Å": 0.24, "the_cell's_moment_μB": 0, "highest_filled_orbital": {"eV": 0.31, "percent_on_the_guest": 2}, "lowest_empty_orbital": {"eV": 5.28, "percent_on_the_guest": 0}}}}, "HSE06": {"moments_and_shares": "Hirshfeld's and Voronoi's, in our DFT code", "nearest_atoms_of_the_replaced_atom_Å": {"N": [2.02, 2.02, 2.03, 2.07]}, "by_charge": {"0": {"nearest_atoms_Å": {"N": [1.7, 1.71, 1.71, 2.54]}, "guest_off_its_site_Å": 0.36, "largest_move_of_a_host_atom_Å": 0.25, "the_cell's_moment_μB": 1, "moment_on_the_guest_μB": 0.02, "highest_filled_orbital": {"eV": 0.06, "percent_on_the_guest": 0}, "lowest_empty_orbital": {"eV": 2.32, "percent_on_the_guest": 4}}, "-1": {"no_atom_moved_in_this_functional": true, "nearest_atoms_Å": {"N": [1.81, 1.81, 1.82, 1.83]}, "guest_off_its_site_Å": 0.07, "largest_move_of_a_host_atom_Å": 0.24, "the_cell's_moment_μB": 0, "highest_filled_orbital": {"eV": 0.3, "percent_on_the_guest": 2}, "lowest_empty_orbital": {"eV": 6.18, "percent_on_the_guest": 0}}}}, "DD-RSH-CAM": {"moments_and_shares": "Hirshfeld's and Voronoi's, in our DFT code", "nearest_atoms_of_the_replaced_atom_Å": {"N": [2.02, 2.02, 2.03, 2.07]}, "by_charge": {"+1": {"is_settled": false, "nearest_atoms_Å": {"N": [1.65, 1.66, 1.85, 2.63]}, "guest_off_its_site_Å": 0.48, "largest_move_of_a_host_atom_Å": 0.23, "the_cell's_moment_μB": 2, "moment_on_the_guest_μB": 0.04, "highest_filled_orbital": {"eV": -0.02, "percent_on_the_guest": 0}, "lowest_empty_orbital": {"eV": 2.05, "percent_on_the_guest": 5}}, "0": {"nearest_atoms_Å": {"N": [1.71, 1.71, 1.72, 2.57]}, "guest_off_its_site_Å": 0.38, "largest_move_of_a_host_atom_Å": 0.25, "the_cell's_moment_μB": 1, "moment_on_the_guest_μB": 0.02, "highest_filled_orbital": {"eV": 0.04, "percent_on_the_guest": 0}, "lowest_empty_orbital": {"eV": 3.53, "percent_on_the_guest": 4}}, "-1": {"nearest_atoms_Å": {"N": [1.82, 1.82, 1.83, 1.84]}, "guest_off_its_site_Å": 0.06, "largest_move_of_a_host_atom_Å": 0.23, "the_cell's_moment_μB": 0, "highest_filled_orbital": {"eV": 0.3, "percent_on_the_guest": 2}, "lowest_empty_orbital": {"eV": 7.12, "percent_on_the_guest": 0}}}}}, "structure": {"host": {"relaxed_in": "r²SCAN", "relaxed_by": "our DFT code", "cell": {"a": 10.037, "b": 6.322, "c": 7.426, "beta": 132.42}, "sites": [["Sc", "2a", 0, 0, 0], ["Al", "2a", 0.0914, 0, 0.6677], ["Al", "2a", 0.5068, 0, 0.0055], ["Al", "2a", 0.5827, 0, 0.6645], ["Al", "4b", 0.2545, 0.253, 0.5017], ["Al", "4b", 0.3413, 0.2476, 0.1728], ["N", "2a", 0.2063, 0, 1.0004], ["N", "2a", 0.2828, 0, 0.6684], ["N", "2a", 0.7005, 0, 0.0034], ["N", "2a", 0.7621, 0, 0.6476], ["N", "4b", 0.0329, 0.2643, 0.1804], ["N", "4b", 0.4455, 0.2523, 0.5034]], "starting_structure": "an ordered model of a disordered alloy, made by putting other elements into a structure from the Materials Project or the Crystallography Open Database and relaxing it with the learned potential PET-OMat"}, "defect_in_r²SCAN": {"supercell_vectors_Å": [[-5.012, 6.322, 5.48], [5.012, 6.322, -5.48], [-5.026, 6.322, -5.484]], "the_16_nearest_atoms_from_the_guest_by_charge_Å": {"0": [["N", -0.18, -1.48, 0.86], ["N", -0.18, 1.48, 0.86], ["N", -0.23, 0.0, -1.71], ["N", 2.46, 0.0, 0.0], ["N", -2.76, 0.0, 0.01], ["Al", -2.1, -1.55, 0.91], ["Al", -2.1, 1.55, 0.91], ["Al", -2.15, 0.0, -1.8], ["Al", 0.34, -1.53, -2.66], ["Al", 0.34, 1.53, -2.66], ["Al", 0.35, -3.09, 0.01], ["Al", 0.35, 3.09, 0.01], ["Al", 0.35, 1.55, 2.68], ["Al", 0.35, -1.55, 2.68], ["Al", 2.83, -1.59, 0.95], ["Al", 2.83, 1.6, 0.95]], "-1": [["N", -0.56, 1.49, 0.87], ["N", -0.57, -1.49, 0.87], ["N", -0.61, 0.0, -1.73], ["N", 1.84, 0.0, -0.01], ["Al", 2.42, 1.53, 0.91], ["Al", 2.42, -1.53, 0.91], ["Al", 2.45, 0.0, -1.79], ["Al", -2.46, -1.54, 0.9], ["Al", -2.46, 1.54, 0.9], ["Al", -0.04, -1.52, -2.66], ["Al", -0.04, 1.52, -2.66], ["Al", -2.5, 0.0, -1.79], ["Al", -0.03, -3.08, 0.01], ["Al", -0.03, 3.08, 0.01], ["Al", -0.03, -1.55, 2.67], ["Al", -0.03, 1.55, 2.67]]}}}, "notes": {"on all the methods": ["Charges from +1 to −1 were calculated, in a supercell of 64 atoms whose images lie 9.8 Å apart. There, at one mean-value k-point, away from Γ, VASP relaxed 48 defect structures with PBEsol, and then, with r²SCAN, the best at each charge that the defect held. A relaxation stops, often at its first step in the second functional, once it is predicted to gain under 4 meV more in the first or 8 meV in the second (16 after its first step), and that gain is counted. One that runs out of steps may have up to 50 meV left. The size correction (after Kumagai and Oba) uses a static permittivity of 8.4 to 10.1 by axis. Of the structures in PBEsol, 28 began from random distortions, at charges of +1, 0 and −1. Where PBEsol left other forms near the best there, the lowest few were relaxed in r²SCAN too. Last, two in PBEsol began from the best structure of a nearby charge. That stage, with its finds carried to nearby charges, lowered the first supercell's own state by 0.29 eV at +1.", "Only the nearest neighbours are listed, so longer bonds may be left out.", "Every value leaves out spin–orbit coupling, which in r²SCAN hardly changes the host's gap.", "The host was relaxed with its symmetry kept. On a coarser k-mesh that both codes took, VASP's gap with the supercell's PAW files differs from our DFT code's in HSE06 by −0.011 eV (−0.2%), and in DD-RSH-CAM by −0.051 eV (−0.8%). The conduction-band bottom is set by our DFT code's gap, so depths below it from VASP's cells would change by as much against VASP's own.", "DD-RSH-CAM's share of exact exchange comes from the electronic permittivity in r²SCAN, and wasn't made self-consistent. Fitted to the screening in the random-phase approximation on r²SCAN's bands, its inverse range is 1.42 Å⁻¹.", "The search can still miss a lower structure. In 91 settled defects of a random sample, twelve further random starting structures at each charge that they held lowered the least energy at some Fermi level by over 0.1 eV in 11, in r²SCAN's first supercell. The median of those falls was 0.4 eV (17% of the gap), and the largest 1.9 eV. Counting unstable charges too, 27 of 424 states fell by over 0.1 eV. This record's values include no such further random structures.", "At a charge of +1, the stage with random starts replaced the search's earlier state, for a gain of under 0.5 eV. That earlier state didn't go on to any larger supercell or hybrid, where it could be the lower. ", "To scale any error here, 0.1 eV is 1.9% of this crystal's gap in HSE06. The tests and other runs of ours that the methods' notes cite mostly used earlier builds of the programs."], "on r²SCAN": ["Aligned by the mean electrostatic potential, HSE06's valence-band top lies 0.62 eV below r²SCAN's, and its conduction-band bottom 0.05 eV above r²SCAN's, whose gap is 4.67 eV with the supercell's settings. Unless it is said below, a deep level stays put while those edges move, so its depth changes by that edge's shift.", "With r²SCAN, VASP also relaxed the states that are stable or nearly so in a larger supercell, of 128 atoms whose images lie 11.9 Å apart, and corrected them likewise. That changed their energies by +0.14 eV at +1, 0.00 eV at 0, −0.01 eV at 0 with the hole trapped and −0.04 eV at −1. The results include those changes, while the structures and the relaxation that follows a capture are the first cell's. Any other charge takes the change of the nearest one that was repeated without a trapped carrier. Counting from the valence-band top, the first cell alone gave (0/−1) at 1.55 eV.", "At the level (0/−1) the hole is localised on a single N (one with 3 Al and 1 Be neighbours). Its energy is taken from the orbital that it empties, in the distorted cell with that orbital filled, since r²SCAN would spread it out, and moves with the valence-band top from r²SCAN to HSE06. It isn't known whether the defect can turn positive, since no starting structure put a second hole into the first one's distortion.", "At a charge of −1, it has 4 N at 1.83 Å, where Sc had 4 N at 2.02 to 2.07 Å. At a charge of 0 the defect has the localised hole. 65% of its orbital is on one N. The N's bond to Be, of 1.84 Å, lengthens by 0.62 Å, and its 3 bonds to Al, of 1.88 Å, lengthen by 0.02 Å. The N moves 0.31 Å relative to those neighbours.", "At a charge of +1 it or the atoms near it can rearrange, but the best such structure that was found misses being stable by 0.33 eV where it comes nearest: it has 3 N at 1.70 Å, where Sc had 4 N at 2.02 to 2.07 Å (of which 1 N is now 3.21 Å away), and lies 0.5 Å off the site, and 2 N atoms have moved 0.6 to 0.7 Å off their sites.", "These energies put the crystal 84 meV per atom above its competing phases of other formulas, so it is taken as level with them, which narrows the chemical potentials' range or fixes them.", "At a charge of 0 the defect can capture an electron from the conduction-band bottom, which frees 3.82 eV. The atoms then move, by 1.7 amu^½ Å in mass-weighted distance, and give 1.05 eV to phonons, so the emission peaks at 2.77 eV. Of that relaxation, 0.23 eV is the correction for the cell's size, mostly for the ions' polarisation beyond it. The motion and its forces are only those within the cell. By the forces that set off that motion, the phonons' mean energy is 64 meV, and so the Huang–Rhys factor is 16. That makes the band 0.61 eV wide at half its height in the cold, and 0.66 eV at 300 K. The two states' parabolas cross 1.8 eV up, which is the classical barrier to capture without light. Any error in HSE06's gap passes into these energies. Stiff modes rule the phonons' mean energy, so the Huang–Rhys factor is a lower bound. In our tests of an earlier version of this method in GaN, emission peaks were 0.15 to 0.9 eV too low, or 4 to 26% of its gap.", "By this method a hole also traps itself in the perfect crystal, by 0.40 eV, so no more than the rest of its depth binds it to the defect.", "N₂ is taken as no richer than at 1000 K and 1 bar, and all else is at 0 K. With the Fermi level less than 2.92 eV below the conduction-band bottom its energy is below zero, so it would form until it had pushed the Fermi level back. No growth is in equilibrium with so unstable a crystal. ", "HSE06 often makes so wide a gap too narrow, by a few tenths of an eV or, in the widest, by over 2 eV, so levels may lie further from one edge or both than is given, and one just inside the true gap may be missed. The edges' error also passes into the formation energies of charged states, and of those with a shallow or localised carrier.", "The chemical potentials rest on energies at 0 K in r²SCAN, by our DFT code, of the elements, the host and any competing phases, each relaxed within its symmetry and searched for lower magnetic states in small cells. Those phases were picked from lists of known and predicted crystals by earlier calculations and learned potentials' estimates, so one may have been missed. Unmeasured cells that seem to be only the host with a little of the guest weren't counted."], "on HSE06": ["Our DFT code then relaxed the perfect cell and five of the defect's structures in HSE06, on the same lattice. The perfect cell's atoms moved by up to 0.01 Å, which gained 0.01 eV, and the defect's structures were given the same moves beforehand. The valence-band top and the gap of 5.35 eV are HSE06's by our DFT code for the crystal's own cell, whose atoms were relaxed likewise, but on a k-mesh and with its symmetry kept. That hardly changed the gap.", "At each structure's end our DFT code searched for a lower electronic state, with the net spin free. The atoms were held in that search, so it can miss a state that is lower only once they have moved. For the states that count it found none more than 0.03 eV lower.", "At a charge of +1 the defect was also relaxed from this hybrid's state at a charge of 0, with a further hole put on another N nearby, which gave no clearly lower state with that hole trapped.", "With r²SCAN, VASP also relaxed the states that are stable or nearly so in a larger supercell, of 128 atoms whose images lie 11.9 Å apart, and corrected them likewise. That changed their energies by +0.14 eV at +1, −0.01 eV at 0 and −0.04 eV at −1. HSE06 wasn't run in that cell, and its energies at those charges are given the same changes. Any other charge takes the change of the nearest one that was repeated without a trapped carrier. Where its own hole is spread and not trapped, that state takes the change of the one without it.", "As the Fermi level rises through the gap, the defect's charge goes from 0 to −1. (0/−1) lies 1.25 eV above the valence-band top and 4.09 eV below the conduction-band bottom. No positive state was found to be stable in the gap.", "Counting from the valence-band top, the study from r²SCAN's energies, in the same gap, has (0/−1) at 1.52 eV. That study's energy at a charge of 0 isn't plain r²SCAN's, whose self-interaction tends to spread a carrier. The trapped hole's energy is taken from its orbital, as calculated in the same structure without that carrier.", "At a charge of −1, it has 4 N at 1.82 Å, where Sc had 4 N at 2.02 to 2.06 Å. At a charge of 0, with one unpaired electron and 66% of the atoms' spin on one N, it has 3 N at 1.71 Å, where Sc had 4 N at 2.02 to 2.06 Å (of which 1 N is now 2.54 Å away), and lies 0.4 Å off the site.", "At a charge of +1 it can rearrange, but the best such structure that was found misses being stable by 0.10 eV where it comes nearest: it has 3 N at 1.69 Å, where Sc had 4 N at 2.02 to 2.06 Å (of which 1 N is now 3.23 Å away), and lies 0.5 Å off the site, and one N atom has moved 0.8 Å away from the defect's site.", "The defect's own relaxation in HSE06 gained 0.01 eV at +1, 0.01 eV at 0 and 0.00 eV at −1. With self-interaction taken out, the study in r²SCAN traps a hole 1.52 eV from the valence-band top, at a charge of 0. Methods can differ by half an eV or more on such a carrier, even on one structure.", "At a charge of 0 the defect can capture an electron from the conduction-band bottom, which frees 4.09 eV. The atoms then move, by 2.0 amu^½ Å in mass-weighted distance, and give 1.24 eV to phonons, so the emission peaks at 2.86 eV. Of that relaxation, 0.21 eV is the correction for the cell's size, mostly for the ions' polarisation beyond it. The motion and its forces are only those within the cell. By the forces that set off that motion, the phonons' mean energy is 65 meV, and so the Huang–Rhys factor is 19. That makes the band 0.67 eV wide at half its height in the cold, and 0.72 eV at 300 K. The two states' parabolas cross 1.6 eV up, which is the classical barrier to capture without light. Any error in HSE06's gap passes into these energies. Stiff modes rule the phonons' mean energy, so the Huang–Rhys factor is a lower bound. This hybrid's light, as it's calculated here, wasn't checked against measurement.", "HSE06 often makes so wide a gap too narrow, by a few tenths of an eV or, in the widest, by over 2 eV, so levels may lie further from one edge or both than is given, and one just inside the true gap may be missed.", "The search can miss holes that are trapped on separate anions, and the hybrid was given a further start for them only where its notes say so, on one choice of atoms. So a state with several holes may lie lower than any here, by some tenths of an eV or more, which would move or add levels on the valence band's side."], "on DD-RSH-CAM": ["Our DFT code then relaxed the perfect cell and five of the defect's structures in DD-RSH-CAM, on the same lattice. The perfect cell's atoms moved by up to 0.01 Å, which gained 0.01 eV, and the defect's structures were given the same moves beforehand. The valence-band top and the gap of 6.00 eV are DD-RSH-CAM's by our DFT code for the crystal's own cell, whose atoms were relaxed likewise, but on a k-mesh and with its symmetry kept. That hardly changed the gap. DD-RSH-CAM's share of exact exchange falls from 100% at short range to 22% at long range, which is the inverse of the crystal's electronic permittivity, and is half way between at 0.3 Å.", "A charge of +1 isn't counted, since its last carriers may belong to the host, and stay near the defect only in so small a cell. But it may be a real state of the defect.", "At each structure's end our DFT code searched for a lower electronic state, with the net spin free. The atoms were held in that search, so it can miss a state that is lower only once they have moved. For the states that count it found none more than 0.03 eV lower.", "At a charge of +1 the defect was also relaxed from this hybrid's state at a charge of 0, with a further hole put on another N nearby, which gave the state that counts, whose gain on relaxing is from there. It takes the larger supercell's change at 0, whatever is said of its own charge.", "With r²SCAN, VASP also relaxed the states that are stable or nearly so in a larger supercell, of 128 atoms whose images lie 11.9 Å apart, and corrected them likewise. That changed their energies by +0.14 eV at +1, −0.01 eV at 0 and −0.04 eV at −1. DD-RSH-CAM wasn't run in that cell, and its energies at those charges are given the same changes. Any other charge takes the change of the nearest one that was repeated without a trapped carrier. Where its own hole is spread and not trapped, that state takes the change of the one without it.", "As the Fermi level rises through the gap, the defect's charge seems to go from +1 to 0, then −1. (+1/0) isn't settled, and came out 0.44 eV above the valence-band top and 5.56 eV below the conduction-band bottom. (0/−1) lies 1.93 eV above the valence-band top and 4.07 eV below the conduction-band bottom.", "Counting from the valence-band top, the study from r²SCAN's energies, in HSE06's gap of 5.3 eV, has (0/−1) at 1.52 eV. That puts (0/−1) 3.82 eV below HSE06's conduction-band bottom. That study's energy at a charge of 0 isn't plain r²SCAN's, whose self-interaction tends to spread a carrier. The trapped hole's energy is taken from its orbital, as calculated in the same structure without that carrier.", "At a charge of −1, it has 4 N at 1.83 Å, where Sc had 4 N at 2.02 to 2.06 Å. At a charge of 0, with one unpaired electron and 69% of the atoms' spin on one N, it has 3 N at 1.71 Å, where Sc had 4 N at 2.02 to 2.06 Å (of which 1 N is now 2.57 Å away), and lies 0.4 Å off the site. At a charge of +1, with two unpaired electrons and 67% of the atoms' spin on two N, it has 3 N at 1.65 to 1.85 Å, where Sc had 4 N at 2.02 to 2.06 Å (of which 1 N is now 2.66 Å away), and lies 0.5 Å off the site.", "The defect's own relaxation in DD-RSH-CAM gained 0.38 eV at +1, 0.02 eV at 0 and 0.01 eV at −1. With self-interaction taken out, the study in r²SCAN traps a hole 1.52 eV from the valence-band top, at a charge of 0. Methods can differ by half an eV or more on such a carrier, even on one structure.", "At a charge of 0 the defect can capture an electron from the conduction-band bottom, which frees 4.07 eV. The atoms then move, by 2.0 amu^½ Å in mass-weighted distance, and give 1.25 eV to phonons, so the emission peaks at 2.82 eV. Of that relaxation, 0.21 eV is the correction for the cell's size, mostly for the ions' polarisation beyond it. The motion and its forces are only those within the cell. By the forces that set off that motion, the phonons' mean energy is 65 meV, and so the Huang–Rhys factor is 19. That makes the band 0.67 eV wide at half its height in the cold, and 0.73 eV at 300 K. The two states' parabolas cross 1.6 eV up, which is the classical barrier to capture without light. Any error in DD-RSH-CAM's gap passes into these energies. Stiff modes rule the phonons' mean energy, so the Huang–Rhys factor is a lower bound. This hybrid's light, as it's calculated here, wasn't checked against measurement.", "The search can miss holes that are trapped on separate anions, and the hybrid was given a further start for them only where its notes say so, on one choice of atoms. So a state with several holes may lie lower than any here, by some tenths of an eV or more, which would move or add levels on the valence band's side.", "A further hole began with its spin parallel to the others. "]}, "run_times": ["HSE06 single point, with a search for lower states, in our DFT code, 2 runs (64 atoms): 103 to 113 s each on 8 vCPUs (AMD EPYC, Intel Xeon).", "HSE06 relaxation, with a search for lower states, in our DFT code, 6 runs (64 atoms): 65 to 915 s each on 8 vCPUs (AMD EPYC, Intel Xeon).", "HSE06 band edges of the host in our DFT code (16 atoms): 15 s on 16 vCPUs (AMD EPYC).", "HSE06 relaxation of the host's own cell in our DFT code (16 atoms): 73 s on 8 vCPUs (Intel Xeon).", "HSE06 band edges of the host in our DFT code (16 atoms): 43 s on 8 vCPUs (AMD EPYC).", "DD-RSH-CAM single point, with a search for lower states, in our DFT code, 2 runs (64 atoms): 198 to 210 s each on 8 vCPUs (AMD EPYC, Intel Xeon).", "DD-RSH-CAM relaxation, with a search for lower states, in our DFT code, 6 runs (64 atoms): 95 to 1,330 s each on 8 vCPUs (AMD EPYC, Intel Xeon).", "DD-RSH-CAM band edges of the host in our DFT code (16 atoms): 23 s on 16 vCPUs (AMD EPYC).", "DD-RSH-CAM relaxation of the host's own cell in our DFT code (16 atoms): 127 s on 8 vCPUs (Intel Xeon).", "DD-RSH-CAM band edges of the host in our DFT code (16 atoms): 192 s on 8 vCPUs (Intel Xeon).", "HSE06 single point of a reference in our DFT code, 2 runs (2 atoms): 10 to 32 s each on 8 vCPUs (AMD EPYC).", "r²SCAN single point, with a search for lower states, in our DFT code, 3 runs (64 atoms): 20 to 89 s each on 8 vCPUs (AMD EPYC, Intel Xeon).", "r²SCAN single point of a reference in our DFT code, 2 runs (2 atoms): 2 to 8 s each on 8 vCPUs (AMD EPYC)."]}